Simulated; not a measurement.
{"formula": "Na4Cr3VSe8", "space_group": "R-3m", "property": "magnetic ground state among collinear orders", "method": {"name": "r²SCAN", "program": "dft", "known_error": "On insulators without a U in our tests, it told rightly whether a magnet has a net moment or is an antiferromagnet in 124 of 135, missed measured ordered moments by 0.4 μB on average, and gave an order to 9 of 22 that really have none. Its competing phases and elements may have used any of our builds. Put on one zero, their energies agreed within 0.13 meV per atom in nine of ten, but about one magnetic run in fifty ended in another state."}, "notes": ["The moments are spins alone, and a site's is that within a sphere whose radius is about 0.4 of its atom's shortest bond.", "A label such as Se1 counts that element's sites, in the structure's order."], "caution": "Some of these results are doubtful; see the notes after them.", "structure": {"cell": {"a": 7.527, "c": 20.358}, "sites": [["Na", "3a", 0, 0, 0], ["Na", "9e", 0.5, 0, 0], ["Cr", "9d", 0.5, 0, 0.5], ["V", "3b", 0, 0, 0.5], ["Se", "6c", 0, 0, 0.234], ["Se", "18h", 0.1656, 0.8344, 0.0985]], "relaxed_in": "r²SCAN", "starting_structure": "a calculated one from the Alexandria database"}, "values": {"magnetic_order": "ferromagnetic", "kind_of_order_is_decided_in_this_method": false, "net_moment_μB_per_formula_unit": 11.0, "magnetisation_T": 0.39, "site_moments_μB": {"Cr": 2.98, "V": 1.88, "Se1": -0.1, "Se2": -0.09}, "list_of_orders_from_another_structure_or_filling": [{"order": "spins opposed in 2/3 of the Cr–Cr pairs at 3.76 Å, 1/3 of the Cr–V pairs at 3.76 Å and 1/3 of the Cr–Cr pairs at 7.12 Å", "energy_meV_per_magnetic_atom": -0.1}, {"order": "parallel spins", "energy_meV_per_magnetic_atom": 0}, {"order": "spins opposed in none of the Cr–Cr pairs at 3.76 Å, none of the Cr–V pairs at 3.76 Å and all of the Cr–Cr pairs at 7.12 Å", "energy_meV_per_magnetic_atom": 2.2}, {"order": "Cr opposed to V (spins opposed in none of the Cr–Cr pairs at 3.76 Å, all of the Cr–V pairs at 3.76 Å and none of the Cr–Cr pairs at 7.12 Å)", "energy_meV_per_magnetic_atom": 34}]}, "ground_state": {"method": "r²SCAN", "program": "dft", "energy_above_hull_meV_per_atom": 2}, "notes_on_the_results": {"notes": ["Opposed spins lay about as low or lower in the rougher runs, and that order may not have been relaxed in the structure by which parallel spins then gained, so the kind of order isn't decided.", "By their coarse meshes of k-points, the list's energies can be several meV off.", "The runs in the list of orders had another structure, spin state or filling of the orbitals than the ground state, so their energies don't measure the coupling of its spins.", "This is the lowest state found from ten collinear starts. The list's distances and energies, per Cr or V atom, are from rougher runs with fewer k-points, on the structure to which parallel spins first relaxed. With the two compared states relaxed and with the full k-points, the best other state lies 24 meV per Cr or V atom higher. The list leaves out further states, from +3.8 up. In the list, the states at 0, +2.2 and +34 are metals.", "Parallel spins gain 25 meV per Cr or V atom by a distortion that changes the crystal's symmetry, to which an opposed order led.", "Another order, which lay 2.2 meV per Cr or V atom above parallel spins in the rougher runs, has no final run on this state's structure. So their lead may be smaller.", "Without a U, the gap in r²SCAN of a compound with moments on an open d shell can be several times too narrow."]}}